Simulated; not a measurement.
{"formula": "PbVO3Cl", "space_group": "Pnma", "property": "one free layer's structure and bands, and the energy to peel it off the crystal", "method": {"name": "r²SCAN+rVV10, with HSE06 for the gap that is marked so", "program": "dft", "known_error": "In our tests its exfoliation energies lay within the wide scatter of measurements for three crystals and 35% under the one measurement for a fourth, the gaps of 11 monolayers were on average a fifth narrower than tunnelling spectra give on a substrate (which itself narrows them), and the ionisation energies of three dichalcogenides were within 0.15 eV of the usual values on a substrate, so that with the narrow gaps their affinities came out 0.4 to 0.6 eV too large, while wide-gap BN's ionisation energy was 1.5 eV too small. Those tests were all without HSE06."}, "notes": ["X lies along the layer's a, and Y along its b.", "The layer's other figures leave out spin–orbit coupling.", "The layer was relaxed with about 14 Å of vacuum between its images, keeping its symmetry, and wasn't tested for distortions or unstable vibrations. Its cell is converged to about 0.3% by its stress, with any steps made between relaxations in fixed cells.", "The space group and the ground state are the bulk crystal's, as are the sizes of the errors in the later notes, though their warnings about the method hold for the layer too.", "The remaining notes are on the crystal's structure and ground state.", "In our tests on thirteen oxides of pentavalent V, the gap in r²SCAN was from 13% narrower than the measured one to 30% wider, and more often wider."], "caution": "Some of these results are doubtful; see the notes after them.", "structure": {"free_layer": {"layer_group_in_its_standard_setting": "p2_1/m11", "cell": {"a": 5.332, "b": 7.137, "gamma": 90.0}, "columns": ["element", "x", "y", "height_Å"], "atoms": [["Pb", 0.25, 0.39, -1.509], ["Pb", 0.75, 0.61, 1.509], ["V", 0.25, 0.9298, -0.255], ["V", 0.75, 0.0702, 0.255], ["O", 0.25, 0.7699, -1.376], ["O", 0.0114, 0.1196, -0.839], ["O", 0.4886, 0.1196, -0.839], ["O", 0.5114, 0.8804, 0.839], ["O", 0.9886, 0.8804, 0.839], ["O", 0.75, 0.2301, 1.376], ["Cl", 0.75, 0.5487, -1.141], ["Cl", 0.25, 0.4513, 1.141]], "relaxed_in": "r²SCAN+rVV10"}, "bulk_crystal": {"cell": {"a": 10.026, "b": 5.247, "c": 7.093}, "sites": [["Pb", "4c", 0.1743, 0.25, 0.1051], ["V", "4c", 0.0287, 0.25, 0.5684], ["O", "4c", 0.1405, 0.25, 0.7313], ["O", "8d", 0.0894, 0.0061, 0.3875], ["Cl", "4c", 0.3951, 0.25, 0.4461]], "relaxed_in": "r²SCAN+rVV10", "starting_structure": "a calculated one from the Materials Project"}}, "values": {"exfoliation_energy_meV_per_Å2": 38.6, "exfoliation_energy_meV_per_atom": 120, "exfoliation_energy_without_relaxing_the_layer_meV_per_Å2": 47.3, "layer_band_gap_eV": 2.57, "layer_gap_is_direct": false, "layer_least_direct_gap_eV": 2.83, "layer_valence_top_at": "a point 0.6 of the way from Γ to X", "layer_conduction_bottom_at": "Y", "layer_band_gap_hse06_eV": 3.5, "layer_band_gap_with_spin_orbit_eV": 2.53, "layer_ionisation_energy_eV": 6.58, "layer_electron_affinity_eV": 4.01, "layer_magnetic_order": "none", "layer_thickness_between_outermost_nuclei_Å": 3.02, "layer_strain_when_freed_percent": {"least": 0.6, "greatest": 1.6}, "layer_spacing_in_the_crystal_Å": 5.01, "shortest_contact_between_layers_Å": 3.13}, "ground_state": {"method": "r²SCAN+rVV10", "program": "dft", "energy_above_hull_meV_per_atom": 0, "magnetic_order": "none"}, "notes_on_the_results": {"notes": ["Where the edges lie is less sure than the gap, since other valleys may come close.", "In HSE06, by the DFT code, at the same positions and without spin–orbit coupling, the layer's gap is 3.50 eV, indirect by 0.29 eV. The crystal's gap in HSE06 is 3.18 eV.", "In the DFT code's r²SCAN+rVV10, the layer's gap is 2.53 eV with spin–orbit coupling and 2.57 eV without.", "The shortest contact between the crystal's layers is Pb–O, which may be partly a chemical bond, unlike those in the van der Waals crystals of our tests."]}, "run_times": {"this_property": ["r²SCAN+rVV10 single point, 7 runs: from 13 s (12 atoms, 12 k-points, cell with vacuum) to 43 s (24 atoms, 60 k-points) on 4 vCPUs (AMD EPYC), summing to 3.1 min.", "r²SCAN+rVV10 single point, 3 runs (24 atoms, 60 k-points): 11 to 13 s each on 16 vCPUs (AMD EPYC), summing to 37 s.", "r²SCAN+rVV10 relaxation in a fixed cell, 4 runs (12 atoms, 20 k-points, cell with vacuum): from 13 s (8 steps) to 13 s (7 steps) on 16 vCPUs (AMD EPYC), summing to 52 s.", "r²SCAN+rVV10 single point with band energies, 6 runs (12 atoms, cell with vacuum): from 9 s (20 k-points, bands at 13 k-points) to 14 s (16 k-points, bands at 39 k-points) on 16 vCPUs (AMD EPYC), summing to 65 s.", "HSE06 single point with band energies (12 atoms, 18 k-points, bands at 4 k-points, cell with vacuum): 20 s on 32 vCPUs (AMD EPYC).", "HSE06 single point with band energies (24 atoms, 32 k-points, bands at 1 k-point): 26 s on 16 vCPUs (AMD EPYC).", "r²SCAN+rVV10+SOC single point with band energies (12 atoms, 12 k-points, bands at 14 k-points, cell with vacuum): 17 s on 16 vCPUs (AMD EPYC).", "Together these used 76 vCPU-minutes."]}}